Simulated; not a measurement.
{"formula": "Na2Li2TiSe4", "space_group": "I-42m", "property": "electric field gradients and quadrupole couplings", "method": {"name": "r²SCAN+rVV10", "program": "dft", "known_error": "In our tests on 74 crystals, 83 quadrupole couplings of various elements lay typically 10% from the measured ones, and within 25% four times in five, though small ones can be far off."}, "notes": ["The gradients are for atoms at rest. Vzz is the tensor's principal value of largest size. A coupling is the size of eQVzz/h, for the isotope's tabulated quadrupole moment Q (Stone, IAEA, INDC(NDS)-0833, 2021).", "The remaining notes are on the crystal's structure and ground state.", "The gap in r²SCAN+rVV10 is typically 20 to 30% too narrow, by our tests."], "caution": "Some of these results are doubtful; see the notes after them.", "structure": {"cell": {"a": 6.272, "c": 12.434}, "sites": [["Na", "4e", 0, 0, 0.2815], ["Li", "4c", 0, 0.5, 0], ["Ti", "2a", 0, 0, 0], ["Se", "8i", 0.2214, 0.2214, 0.1072]], "relaxed_in": "r²SCAN+rVV10", "starting_structure": "a calculated one, made by putting other elements into a structure from the Materials Project or the Crystallography Open Database and relaxing it with the learned potential PET-OMat"}, "values": {"sites": {"Na": {"Vzz_1e21_V_per_m2": 0.46, "asymmetry": 0.27, "Vzz_axis": "at right angles to c", "isotope": "23Na", "quadrupole_coupling_size_MHz": 1.15, "highest_NQR_line_MHz": 0.579}, "Li": {"Vzz_1e21_V_per_m2": -0.056, "asymmetry": 0.38, "isotope": "7Li", "quadrupole_coupling_size_MHz": 0.054, "highest_NQR_line_MHz": 0.028}, "Ti": {"Vzz_1e21_V_per_m2": 0.83, "asymmetry": 0.0, "isotope": "49Ti", "quadrupole_coupling_size_MHz": 4.98, "highest_NQR_line_MHz": 1.07}, "Se": {"Vzz_1e21_V_per_m2": -0.67, "asymmetry": 0.99}}}, "ground_state": {"method": "r²SCAN+rVV10", "program": "dft", "energy_above_hull_meV_per_atom": 45, "magnetic_order": "none"}, "notes_on_the_results": {"notes": ["Where the asymmetry is near 1, Vzz's sign and axis say little."]}, "run_times": {"this_property": ["r²SCAN+rVV10 single point with electric field gradients (9 atoms, 147 k-points): 31 s on 4 vCPUs (Intel Xeon)."]}}